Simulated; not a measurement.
{"property": "adsorption energy", "adsorbate": "TiCl4", "adsorbate_name": "titanium tetrachloride", "adsorbate_formula": "Cl4Ti", "surface": "bare monoclinic ZrO₂(001)", "series": ["Adsorption of the compounds MCl4 on bare monoclinic ZrO₂(001), changing the central atom M", "Adsorption of TiCl4 on monoclinic ZrO₂(001), changing how the surface is ended"], "definition": "The energy of the slab with one adsorbate, less those of the relaxed clean slab and the free adsorbate, so that a negative one means binding. It has no zero-point, thermal or spin–orbit term.", "method": "Plane-wave PAW DFT, with a dipole correction and Gaussian smearing of 0.01 eV, extrapolated to none. r²SCAN+rVV10 relaxed the slabs at a cutoff of 570 eV with the Γ point. rev-vdW-DF2, RPBE-D3, HSE06-D3 and ωB97M-V are self-consistent single points on those structures, at 510 eV (570 for ωB97M-V). D3 is the dftd3 library's, with zero damping for RPBE and Becke–Johnson damping for HSE06. The free adsorbate is in a box, at Γ. The DFT code's cutoffs are the middle of a smooth edge, and its single points have its search for lower electronic states. The slab's runs have no spin, and that with the adsorbate was tested for a magnetic state.", "slab": "The slab was cut from the bulk crystal, with 4 trilayers, of which the lowest is held. Its back is bare and relaxed. Its cell has 64 O and 32 Zr, and one adsorbate on one side, which is 0.93 per nm².", "search": "The learned potential PET-MAD with D3 and another learned potential proposed poses from 208 starts and 48 further moves. DFT took a few steps in 13 trials, and went on to relax 6. The search was for the whole molecule, and didn't look for its reactions, whose products may lie much lower. Starts were put in contact, so a barrier may lie between the gas and a structure here.", "known_errors": "Against 25 measured energies of small molecules on bare MgO, TiO₂ and ZnO, r²SCAN+rVV10 passed our check. It missed them by 0.12 eV on average (20% of their mean), always binding too strongly, and changes between like cases by 0.08 eV (23%). The other methods' errors in the energies were 9% in rev-vdW-DF2, 17% in RPBE-D3, 24% in HSE06-D3 and 19% in ωB97M-V. None of those adsorbates had Cl or Ti, so this case counts as unchecked. In 76 adsorptions of molecules on silicon and, less often, its oxide and nitride, mostly weak ones, the mean differences from our values corrected to CCSD(T) were 8% (0.05 eV) for r²SCAN+rVV10, 10% for rev-vdW-DF2, 12% for ωB97M-V, 15% for RPBE-D3 and 17% for HSE06-D3. In 70 random cases, two searches that were at least as thorough as this one differed by over 0.05 eV in five (by up to 1.2 eV, or about 50%), and in a sixth only one of them found a minimum with the molecule whole. So a lower structure is missed in a few per cent or more. In 25 cases, 1.3 to 2 times the area moved the energy by 0.02 eV on average (1%), and 0.19 at most. In 27 cases on nine crystalline faces, a slab half as thick again moved it by 0.01 eV on average (1%) and 0.08 at most, but on rutile TiO₂(110) the thickness moved it by up to 0.3 eV (12%).", "notes": ["The energies here count from a higher, metastable form."], "adsorption_energy_eV": {"r²SCAN+rVV10": -3.04, "rev-vdW-DF2": -2.48, "RPBE-D3": -2.06, "HSE06-D3": -3.4, "ωB97M-V": -3.26}, "agreement": "The 5 functionals agree on the sign. They span 1.34 eV, or 44% of r²SCAN+rVV10's value.", "lower_product_from_another_start": {"about": "So in r²SCAN+rVV10 the whole adsorbate is at best metastable. The barrier to this wasn't calculated and may be high, and other products may lie lower.", "binding": "It is split into Cl3Ti (bonded to the surface's O and Zr) and Cl (bonded to the surface's Zr). Within the adsorbate 1 Ti–Cl bond opened. Within the slab 1 Zr–O bond opened and 1 Zr–O bond formed.", "energy_from_the_same_zero_eV": {"r²SCAN+rVV10": -4.07, "rev-vdW-DF2": -3.43, "RPBE-D3": -2.86, "HSE06-D3": -4.54, "ωB97M-V": -4.34}}, "log10_of_the_desorption_rate_per_s": {"about": "Only an estimate, which takes the binding energy for the barrier. Its prefactor of 1e16 per second is assumed, and could be off by two or three powers of ten. Each 0.1 eV of error in the energy is about another, and r²SCAN+rVV10 mostly binds too strongly, so the true rate is probably higher, and may lie outside the range. A reaction may come first.", "150 °C": {"r²SCAN+rVV10": -20, "range_over_the_functionals": [-24, -9]}, "300 °C": {"r²SCAN+rVV10": -11, "range_over_the_functionals": [-14, -2]}}, "in_r²SCAN+rVV10": {"geometry": {"about": "A bond here is a distance within 0.4 Å of the sum of two covalent radii, or 0.3 Å with H.", "binding": "Its Ti is bonded to 1 O of the surface; 1 of its Cl is bonded to 1 Zr of the surface; 1 of its Cl is bonded to 2 Zr of the surface.", "bonds_to_the_surface": {"adsorbate Ti (which had bonds to 4 Cl) to surface O (which had bonds to 2 Zr)": {"ang": [1.73], "bond_index_ICOBI": [1.36]}, "adsorbate Cl (which had bonds to 1 Ti) to surface Zr (which had bonds to 5 O)": {"ang": [2.7, 2.77], "bond_index_ICOBI": [0.36, 0.29]}, "adsorbate Cl (which had bonds to 1 Ti) to surface Zr (which had bonds to 6 O)": {"ang": [2.78], "bond_index_ICOBI": [0.31]}}, "height_of_its_lowest_Cl_over_the_outermost_O_ang": 1.25, "its_most_changed_bonds_free_and_adsorbed_ang": {"Ti–Cl": [[2.172, 2.507], [2.172, 2.385], [2.172, 2.253], [2.172, 2.21]]}, "largest_move_in_the_slab_but_for_H_ang": {"O": 0.49}, "shortest_distance_to_its_periodic_images_ang": 5.42}, "parts_of_the_energy_eV": {"straining_the_slab": 2.04, "straining_the_adsorbate": 2.3, "between_its_periodic_images_without_the_slab": 0.01, "joining_the_two_in_those_shapes": -7.39}, "rVV10's_term_within_the_whole_eV": -0.63, "bader_charges_e": {"net_on_the_adsorbate's_atoms": -0.35, "at_its_closest_bonds_before_and_after": {"adsorbate Ti (which had bonds to 4 Cl)": [2.03, 2.09], "surface O (which had bonds to 2 Zr)": [-1.3, -1.14], "surface Zr (which had bonds to 5 O)": [2.61, 2.6], "adsorbate Cl (which had bonds to 1 Ti)": [-0.51, -0.63]}}, "dipole_of_the_free_adsorbate_debye": 0.0, "shift_of_the_vacuum_level_on_adsorption_eV": 0.3, "vibrations": {"about": "Harmonic and unscaled. The slab is fixed but for atoms bonded to the adsorbate (unless 6.5 or more times as heavy as their partner), so some modes are partly the slab's. The zero-point change is with all of it fixed. The adsorbed list has only modes with over 12% of their kinetic energy on the adsorbate, so it may lack the Ti–O stretching against the surface, in which mostly the slab's lighter atom moves. Modes against the surface are rough, and those under 100 cm⁻¹ aren't listed.", "free_per_cm": [505, 502, 502, 384, 133, 133, 133, 113, 113], "adsorbed_per_cm": [825, 494, 396, 379, 329, 277, 271, 257, 228, 219, 215, 202, 186, 173, 157, 142, 117], "change_of_zero_point_energy_on_adsorption_eV": 0.04}, "other_relaxed_structures": [{"binding": "Its Ti is bonded to 1 O of the surface; 2 of its Cl are each bonded to 2 Zr of the surface; 1 of its Cl is bonded to 1 Zr of the surface. Within the slab 1 Zr–O bond opened and 1 Zr–O bond formed.", "closest_bonds": ["adsorbate Ti (which had bonds to 4 Cl) to surface O (which had bonds to 2 Zr), 1.75 Å", "adsorbate Cl (which had bonds to 1 Ti) to surface Zr (which had bonds to 5 O), 2.59 Å"], "energy_from_the_same_zero_eV": -2.96}], "structure": {"about": "In Å, from the slab's nearest atom, with z along the outward normal.", "cell_ang": [[10.255, 0.0, 0.0], [0.0, 10.464, 0.0], [0.0, 0.0, 31.0]], "adsorbate": ["Ti -0.01 -0.32 1.70", "Cl -0.05 -2.56 1.95", "Cl 0.23 1.44 3.02", "Cl -2.39 -0.10 1.62", "Cl 2.46 -0.52 1.38"], "nearest_atoms_of_the_slab": ["O 0.00 0.00 0.00", "Zr -1.76 1.28 -0.61", "Zr 3.52 1.14 -0.59", "Zr 1.50 -1.85 -0.87", "O 2.46 -3.27 0.15", "O -2.84 2.63 0.29", "O 5.17 -0.05 -0.08", "O 2.81 -0.46 -1.76", "O -2.90 -2.92 0.24", "Zr -3.93 -1.48 -0.82", "O 2.31 2.53 0.24", "O -0.23 -2.77 -1.36", "Zr -1.55 -4.07 -0.62", "O -2.39 -0.33 -1.75", "O -0.12 -5.40 0.05"]}}, "orbital_levels_from_the_vacuum_eV": {"about": "A thin slab's edges differ from a thick crystal's, and may be those of either face. An empty level within 1.2 eV of the vacuum is left out.", "r²SCAN+rVV10": {"clean_slab_over_the_whole_zone": {"highest_filled": -7.34, "lowest_empty": -3.36}, "free_adsorbate": {"highest_filled": -8.6, "lowest_empty": -4.53}, "with_the_adsorbate_on_the_mesh": {"highest_filled": -7.57, "lowest_empty": -4.95, "shares_of_those_on_the_adsorbate": [0.01, 0.96]}}, "HSE06": {"clean_slab_over_the_whole_zone": {"highest_filled": -8.05, "lowest_empty": -2.99}, "free_adsorbate": {"highest_filled": -9.23, "lowest_empty": -4.11}, "with_the_adsorbate_on_the_mesh": {"highest_filled": -8.29, "lowest_empty": -4.47, "shares_of_those_on_the_adsorbate": [0.01, 0.95]}}}, "runs_below": "They are those on the slab with its adsorbate, and any that ran out of memory. The references' had like inputs, and are left out with their warnings. The first steps were stopped after six on purpose, which the DFT code can call a failure.", "run_times": ["relaxations with a learned potential, and not DFT (101 atoms): 29 s on one shared H100.", "search for poses with the learned potential PET-MAD-S 1.6.0 and D3 (101 atoms): 719 s on 16 vCPUs (Intel Xeon).", "r²SCAN+rVV10 first steps from several poses in the DFT code, 4 runs (101 atoms): 168 to 341 s each on 8 vCPUs (AMD EPYC).", "r²SCAN+rVV10 relaxation, 5 runs (101 atoms): 77 to 154 s each on 8 vCPUs (AMD EPYC, Intel Xeon).", "r²SCAN+rVV10 forces at displaced structures, for vibrations, in the DFT code (101 atoms): 1,835 s on 8 vCPUs (AMD EPYC).", "r²SCAN+rVV10 single point, 3 runs (101 atoms): 188 to 306 s each on 8 vCPUs (AMD EPYC, Intel Xeon).", "rev-vdW-DF2 and RPBE single points, 2 runs (101 atoms): 54 to 57 s each on 8 vCPUs (AMD EPYC).", "HSE06 single point, 2 runs (101 atoms): 12 to 23 s each on one H200.", "ωB97M-V single point, 2 runs (101 atoms): 21 to 25 s each on one H200."]}